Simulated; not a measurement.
{"formula": "NiPS", "space_group": "P2_13", "property": "surface energy and work function", "of": {"face": "(1 0 0)", "termination": "PS, with 2 Ni at 0.62 Å beneath it as cut"}, "method": {"name": "r²SCAN on a slab", "program": "dft", "known_error": "In our r²SCAN tests, work functions were 0.2 eV too low on average and up to 0.7 (37 faces of 16 crystals), and five elements' mean surface energies within 21% of measurement; compounds' are untested."}, "notes": ["The surface stress is rough: in our test on one face of a metal, it went from 0.8 to 1.9 N/m with the mesh and the thickness.", "The moments are sizes, for each element's outermost atoms, however deep those lie. Each is within a sphere whose radius is about 0.4 of its atom's shortest bond, so a change in that bond at the face changes the value by that alone.", "The cut breaks 6.5 Ni–P (2.30 Å) and 6.5 Ni–S (2.35 Å) bonds per nm², for the two new faces together.", "The slab is bare and stoichiometric. A learned potential (PET-OMat) chose its cut and starting positions, from which r²SCAN relaxed it. A reconstruction may have been missed, and no other thickness was tried.", "The remaining notes are on the crystal's structure and ground state.", "A real form can lie above another if it is made at high pressure or temperature. DFT can also misrank two forms, as r²SCAN puts rutile above anatase, and hcp Co above bcc."], "caution": "Some of these results are doubtful; see the notes after them.", "structure": {"cell": {"a": 5.54}, "sites": [["Ni", "4a", 0.0056, 0.0056, 0.0056], ["P", "4a", 0.611, 0.611, 0.611], ["S", "4a", 0.3887, 0.3887, 0.3887]], "relaxed_in": "r²SCAN", "starting_structure": "a measured one from the Crystallography Open Database", "slab": {"atoms": 24, "thickness_A": 11.1, "surface_cell": {"a": 5.54, "b": 5.54, "gamma": 90.0}}}, "values": {"surface_energy_J_per_m2": 0.53, "work_function_eV": 5.26, "tensile_surface_stress_averaged_over_directions_N_per_m": 3.3, "outer_atoms_move_out_from_slab_middle_A": {"S": 0.03, "P": 0.01}, "moment_within_spheres_of_topmost_atoms_μB": {"Ni": 0.0}, "their_moment_within_spheres_in_the_crystal_μB": {"Ni": 0.45}}, "ground_state": {"method": "r²SCAN", "program": "dft", "energy_above_hull_meV_per_atom": 32, "magnetic_order": "ferromagnetic", "kind_of_order_is_decided_in_this_method": false}, "notes_on_the_results": {"notes": ["The slab loses the crystal's weak moments, of up to 0.45 μB, so its energy is counted from the crystal without them. A run can lose moments even where they would lower its energy, so a slab with moments may be lower.", "The remaining notes are on the crystal's structure and ground state.", "The crystal lies 32 meV per atom above another structure of this formula, one built by analogy with a form of PdPS, in space group Pbcn.", "The magnetic order is undecided, since the lowest states are too close to rank with confidence. DFT often gives a metal weak moments that the real one lacks, so this one's may not be real."]}, "run_times": {"this_property": ["The learned potential PET-OMat, first guess at the structure, which DFT may not use (12 atoms): 7 s on 4 vCPUs (Intel Xeon).", "The learned potential PET-OMat, screening and relaxations of candidate slabs, 3 runs (at most 96 atoms): from 44 s (1 face) to 2.7 min (8 faces) on 16 vCPUs (AMD EPYC), summing to 4.6 min.", "r²SCAN relaxation in a fixed cell, 4 runs (spin-polarised, cell with vacuum): from 1.8 min (36 atoms, 35 k-points, 5 steps) to 4.3 min (60 atoms, 21 k-points, 6 steps) on 16 vCPUs (AMD EPYC), summing to 14 min.", "r²SCAN single point, 6 runs: from 47 s (24 atoms, 100 k-points, cell with vacuum) to 5.4 min (60 atoms, 50 k-points, spin-polarised, cell with vacuum) on 16 vCPUs (AMD EPYC), summing to 15 min.", "r²SCAN single point (12 atoms, 1,200 k-points): 60 s on 4 vCPUs (AMD EPYC).", "Together these used 9.1 vCPU-hours.", "These runs were for 3 cuts of its faces together."]}}